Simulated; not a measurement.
{"formula": "Cd4BeS5", "space_group": "I-4", "property": "electronic permittivity and Born charges", "method": {"name": "HSE06 perturbation theory, with the ions held, on the structure from r²SCAN", "program": "dft", "known_error": "In our tests of HSE06 on 19 crystals without moments, the electronic permittivity was typically 2% from the measured one, and at worst 35% too low."}, "notes": ["Those differ slightly, which adds to the error of any difference between the runs, and can by itself fail a check.", "The indices and the reflectance, at normal incidence, hold well below the gap and above the vibrations, and the polarisability is by Clausius and Mossotti's relation. A single permittivity is a mean over directions, and the single index and the reflectance follow from the mean electronic permittivity. The principal indices are listed lowest first, and the birefringence is their spread.", "Tensors have x along a and y in the plane of a and b, and a Born tensor is that of the atom at its site's listed position, with a row for each direction of the field. An element's sites are numbered in the structure's order.", "The structure's stability wasn't tested in HSE06.", "The remaining notes are on the crystal's structure and ground state.", "The gap in r²SCAN is typically 20 to 30% too narrow, by our tests."], "caution": "Some of these results are doubtful; see the notes after them.", "values": {"electronic_permittivity": 5.19, "refractive_index": 2.28, "principal_refractive_indices": [2.277, 2.277, 2.284], "birefringence": 0.007, "reflectance_below_the_gap": 0.152, "electronic_polarisability_Å3_per_formula_unit": 31.5, "electronic_permittivity_tensor": [[5.18, 0, 0], [0, 5.18, 0], [0, 0, 5.21]], "born_charges_e": [{"site": "Cd", "mean": 2.18, "tensor": [[2.11, 0.1, -0.08], [0.08, 2.23, -0.03], [0.11, 0, 2.19]]}, {"site": "Be", "mean": 1.84, "tensor": [[1.84, -0.05, 0], [0.05, 1.84, 0], [0, 0, 1.83]]}, {"site": "S1", "mean": -2.14, "tensor": [[-2.17, 0.06, 0], [-0.06, -2.17, 0], [0, 0, -2.06]]}, {"site": "S2", "mean": -2.1, "tensor": [[-2.01, 0.16, 0.1], [0.18, -2.17, -0.16], [0.06, -0.22, -2.13]]}]}, "structure": {"cell": {"a": 8.922, "c": 5.691}, "sites": [["Cd", "8g", 0.1045, 0.2902, 0.4999], ["Be", "2a", 0, 0, 0], ["S", "2c", 0, 0.5, 0.25], ["S", "8g", 0.0837, 0.8217, 0.786]], "relaxed_in": "r²SCAN", "starting_structure": "a calculated one, made by putting other elements into a structure from the Materials Project or the Crystallography Open Database and relaxing it with the learned potential PET-OMat"}, "ground_state": {"method": "r²SCAN", "program": "dft", "energy_above_hull_meV_per_atom": 25, "magnetic_order": "none"}, "notes_on_the_results": {"notes": ["The field's k-mesh was a little too coarse. So HSE06's response is corrected by two thirds of the change that r²SCAN shows from that mesh to a converged one, since HSE06's electronic permittivity changed by about that share in our tests. Uncorrected, the mean electronic permittivity is 5.08."]}, "run_times": {"this_property": ["HSE06 single point (10 atoms, 3×3×3 k-mesh): 16 s on 16 vCPUs (AMD EPYC).", "HSE06 DFPT permittivity and Born charges with their ground state (10 atoms, 3×3×3 k-mesh): 7.7 min on 16 vCPUs (AMD EPYC).", "r²SCAN DFPT permittivity and Born charges with their ground state (10 atoms, 3×3×3 k-mesh): 77 s on 4 vCPUs (AMD EPYC).", "r²SCAN DFPT permittivity and Born charges with their ground state (10 atoms, 81 k-points, further k-points of its own for the field's response): 29 s on 16 vCPUs (AMD EPYC).", "Together these used 2.3 vCPU-hours."]}}